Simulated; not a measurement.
{"material": "Rh(001) on PtCoO₂(01−12) (delafossite structure)", "family": "metal films on metallic oxides", "design": {"metal": "Rh(001)", "substrate": "PtCoO2(01-12)"}, "interface": "Rh(001) on PtCoO₂(01−12) (delafossite structure)", "metal_structure": "fcc", "model": "A clean film on a clean face, at 0 K. It is strained to a common cell with at least six of its atoms to a layer, and never to a smaller one or a multiple of that, even where the two lattices match, so it usually meets the face at many different sites. The work of adhesion is the work to part them, or twice the metal's surface energy if that is less. The contact angle follows from it by the Young–Dupré equation.", "method": "r²SCAN+rVV10 with PAW at 450 eV, in the DFT code. The learned potential PET-MAD searched for the face's reconstruction and the film's placing, and DFT relaxed the lowest that it found, with the ceramic's lower half held and the film's outer layers rigid. There is no dipole correction. Each material's crystal and surface energy, and an insulator's band edges, were calculated once beforehand, and aren't among this design's timed runs.", "check_against_measurements": {"summary": "No measurement of wetting was found for these crystals, so the values are unchecked. On insulating oxides and halides, the same method's changes were 0.73 J/m² off, against 0.84 for predicting none.", "properties": {}}, "known_limit": "There is no Hubbard U, and no spin unless the metal is a magnet, so the oxide's metal ions at the cut face may be poorly described.", "work_of_adhesion_J_per_m2": 3.03, "work_to_part_J_per_m2": 3.03, "work_to_part_before_sides_relax_J_per_m2": 3.29, "work_to_part_by_PET_MAD_J_per_m2": 2.47, "given_back_as_sides_relax_J_per_m2": {"film": 0.08, "ceramic": 0.18}, "contact_angle_degrees": 91, "metal_surface_energy_J_per_m2": 3.08, "ceramic_surface_energy_mean_of_both_faces_J_per_m2": 1.89, "first_layer_above_highest_ceramic_atom_angstrom": 1.77, "first_layer_to_nearest_ceramic_atom": {"Rh–O": {"least_angstrom": 1.97, "mean_angstrom": 2.57, "film_atoms": 12, "film_atoms_near_the_least": 5, "near_means_within_angstrom": 0.35}, "Rh–Co": {"least_angstrom": 2.55, "mean_angstrom": 3.01, "film_atoms": 12, "film_atoms_near_the_least": 5, "near_means_within_angstrom": 0.35}, "Rh–Pt": {"least_angstrom": 2.62, "mean_angstrom": 3.07, "film_atoms": 12, "film_atoms_near_the_least": 6, "near_means_within_angstrom": 0.35}}, "in_the_top_angstrom_of_a_cell_of_the_bare_face": "1 O, 1 Co and 1 Pt", "area_angstrom2": 86.3, "film_principal_strains": [0.0511, -0.0464], "angle_as_laid_between_film_shortest_in_plane_bond_and_face_shortest_repeat_degrees": 23.6, "k_mesh": [4, 2, 1], "crystals": ["PtCoO₂ is indexed in R-3m, with a = 2.811 Å, c = 17.763 Å, as DFT relaxed it. It started from the Materials Project's entry mp-19210, which PET-MAD relaxed first."], "structure_relaxed_by_PET_MAD": {"cell_angstrom": [[0.0, 6.14, 0.0], [-14.057, 0.0, 0.0], [0.0, 0.0, 26.56]], "elements": ["O", "O", "O", "O", "O", "Co", "Co", "Co", "Co", "Co", "Pt", "Pt", "Pt", "Pt", "Pt", "O", "O", "O", "O", "O", "O", "O", "O", "O", "O", "Co", "Co", "Co", "Co", "Co", "Pt", "Pt", "Pt", "Pt", "Pt", "O", "O", "O", "O", "O", "O", "O", "O", "O", "O", "Co", "Co", "Co", "Co", "Co", "Pt", "Pt", "Pt", "Pt", "Pt", "O", "O", "O", "O", "O", "O", "O", "O", "O", "O", "Co", "Co", "Co", "Co", "Co", "Pt", "Pt", "Pt", "Pt", "Pt", "O", "O", "O", "O", "O", "Rh", "Rh", "Rh", "Rh", "Rh", "Rh", "Rh", "Rh", "Rh", "Rh", "Rh", "Rh", "Rh", "Rh", "Rh", "Rh", "Rh", "Rh", "Rh", "Rh", "Rh", "Rh", "Rh", "Rh", "Rh", "Rh", "Rh", "Rh", "Rh", "Rh", "Rh", "Rh", "Rh", "Rh", "Rh", "Rh", "Rh", "Rh", "Rh", "Rh", "Rh", "Rh", "Rh", "Rh", "Rh", "Rh", "Rh", "Rh"], "positions_angstrom": [[-11.246, 3.188, 5.5], [-8.435, 3.188, 5.5], [-5.624, 3.188, 5.5], [-2.812, 3.188, 5.5], [-0.001, 3.188, 5.5], [-9.841, 4.258, 6.016], [-7.029, 4.258, 6.016], [-4.218, 4.258, 6.016], [-1.407, 4.258, 6.016], [-12.652, 4.258, 6.016], [-11.246, 1.312, 6.072], [-8.435, 1.312, 6.072], [-5.624, 1.312, 6.072], [-2.812, 1.312, 6.072], [-0.001, 1.312, 6.072], [-11.246, 5.479, 6.495], [-8.435, 5.479, 6.495], [-5.623, 5.479, 6.495], [-2.812, 5.479, 6.495], [-0.001, 5.479, 6.495], [-9.84, 3.852, 7.828], [-7.028, 3.852, 7.828], [-4.217, 3.852, 7.828], [-1.406, 3.852, 7.828], [-12.651, 3.852, 7.828], [-11.245, 5.004, 8.325], [-8.434, 5.004, 8.325], [-5.623, 5.004, 8.325], [-2.811, 5.004, 8.325], [0.0, 5.004, 8.325], [-9.839, 1.933, 8.358], [-7.028, 1.933, 8.358], [-4.217, 1.933, 8.358], [-1.405, 1.933, 8.358], [-12.651, 1.933, 8.358], [-9.84, 0.008, 8.867], [-7.028, 0.008, 8.867], [-4.217, 0.008, 8.867], [-1.406, 0.008, 8.867], [-12.651, 0.008, 8.867], [-11.249, 4.512, 10.163], [-8.438, 4.504, 10.162], [-5.625, 4.501, 10.161], [-2.81, 4.504, 10.159], [0.002, 4.51, 10.162], [-9.847, 5.648, 10.696], [-7.028, 5.64, 10.695], [-4.223, 5.638, 10.695], [-1.406, 5.647, 10.691], [-12.654, 5.654, 10.7], [-11.248, 2.581, 10.685], [-8.43, 2.572, 10.679], [-5.625, 2.569, 10.688], [-2.813, 2.572, 10.674], [-14.055, 2.579, 10.682], [-11.25, 0.657, 11.225], [-8.43, 0.641, 11.219], [-5.622, 0.645, 11.23], [-2.818, 0.643, 11.21], [-0.002, 0.656, 11.231], [-9.865, 5.143, 12.535], [-7.033, 5.131, 12.534], [-4.227, 5.114, 12.536], [-1.418, 5.142, 12.523], [-12.658, 5.158, 12.544], [-11.268, 0.163, 13.109], [-8.46, 0.146, 13.069], [-5.637, 0.11, 13.107], [-2.841, 0.146, 13.063], [-0.025, 0.131, 13.097], [-9.818, 3.208, 13.014], [-7.004, 3.217, 13.061], [-4.193, 3.175, 13.034], [-1.399, 3.225, 13.018], [-12.656, 3.235, 13.046], [-9.842, 1.276, 13.54], [-7.043, 1.27, 13.535], [-4.236, 1.229, 13.632], [-1.437, 1.287, 13.499], [-12.693, 1.303, 13.575], [-9.655, 6.536, 15.37], [-8.504, 3.992, 15.289], [-7.343, 7.653, 15.501], [-12.05, 5.635, 15.491], [-10.964, 9.428, 15.371], [-15.536, 7.146, 15.468], [-14.334, 4.548, 15.232], [-13.159, 8.131, 15.463], [-17.887, 6.097, 15.388], [-16.742, 3.617, 15.357], [-20.266, 5.141, 15.377], [-19.121, 8.809, 15.478], [-9.141, 8.463, 17.252], [-7.957, 5.86, 17.274], [-6.793, 3.336, 17.297], [-11.452, 7.429, 17.297], [-10.297, 4.886, 17.286], [-14.98, 8.967, 17.26], [-13.816, 6.376, 17.296], [-12.651, 3.829, 17.295], [-17.329, 7.951, 17.268], [-16.141, 5.351, 17.252], [-19.661, 6.897, 17.297], [-18.507, 4.4, 17.268], [-9.721, 6.653, 19.166], [-8.55, 4.095, 19.166], [-7.378, 7.676, 19.166], [-12.064, 5.63, 19.166], [-10.892, 9.211, 19.166], [-15.578, 7.164, 19.166], [-14.406, 4.606, 19.166], [-13.235, 8.188, 19.166], [-17.921, 6.141, 19.166], [-16.749, 3.583, 19.166], [-20.264, 5.118, 19.166], [-19.092, 8.699, 19.166], [-9.135, 8.444, 21.06], [-7.964, 5.885, 21.06], [-6.792, 3.327, 21.06], [-11.478, 7.42, 21.06], [-10.307, 4.862, 21.06], [-14.992, 8.955, 21.06], [-13.821, 6.397, 21.06], [-12.65, 3.839, 21.06], [-17.335, 7.932, 21.06], [-16.164, 5.374, 21.06], [-19.678, 6.909, 21.06], [-18.506, 4.35, 21.06]]}, "structure_relaxed_by_DFT": {"cell_angstrom": [[0.0, 6.14, 0.0], [-14.057, 0.0, 0.0], [0.0, 0.0, 26.56]], "elements": ["O", "O", "O", "O", "O", "Co", "Co", "Co", "Co", "Co", "Pt", "Pt", "Pt", "Pt", "Pt", "O", "O", "O", "O", "O", "O", "O", "O", "O", "O", "Co", "Co", "Co", "Co", "Co", "Pt", "Pt", "Pt", "Pt", "Pt", "O", "O", "O", "O", "O", "O", "O", "O", "O", "O", "Co", "Co", "Co", "Co", "Co", "Pt", "Pt", "Pt", "Pt", "Pt", "O", "O", "O", "O", "O", "O", "O", "O", "O", "O", "Co", "Co", "Co", "Co", "Co", "Pt", "Pt", "Pt", "Pt", "Pt", "O", "O", "O", "O", "O", "Rh", "Rh", "Rh", "Rh", "Rh", "Rh", "Rh", "Rh", "Rh", "Rh", "Rh", "Rh", "Rh", "Rh", "Rh", "Rh", "Rh", "Rh", "Rh", "Rh", "Rh", "Rh", "Rh", "Rh", "Rh", "Rh", "Rh", "Rh", "Rh", "Rh", "Rh", "Rh", "Rh", "Rh", "Rh", "Rh", "Rh", "Rh", "Rh", "Rh", "Rh", "Rh", "Rh", "Rh", "Rh", "Rh", "Rh", "Rh"], "positions_angstrom": [[-11.246, 3.188, 5.5], [-8.435, 3.188, 5.5], [-5.624, 3.188, 5.5], [-2.812, 3.188, 5.5], [-0.001, 3.188, 5.5], [-9.841, 4.258, 6.016], [-7.029, 4.258, 6.016], [-4.218, 4.258, 6.016], [-1.407, 4.258, 6.016], [-12.652, 4.258, 6.016], [-11.246, 1.312, 6.072], [-8.435, 1.312, 6.072], [-5.624, 1.312, 6.072], [-2.812, 1.312, 6.072], [-0.001, 1.312, 6.072], [-11.246, 5.479, 6.495], [-8.435, 5.479, 6.495], [-5.623, 5.479, 6.495], [-2.812, 5.479, 6.495], [-0.001, 5.479, 6.495], [-9.84, 3.852, 7.828], [-7.028, 3.852, 7.828], [-4.217, 3.852, 7.828], [-1.406, 3.852, 7.828], [-12.651, 3.852, 7.828], [-11.245, 5.004, 8.325], [-8.434, 5.004, 8.325], [-5.623, 5.004, 8.325], [-2.811, 5.004, 8.325], [0.0, 5.004, 8.325], [-9.839, 1.933, 8.358], [-7.028, 1.933, 8.358], [-4.217, 1.933, 8.358], [-1.405, 1.933, 8.358], [-12.651, 1.933, 8.358], [-9.84, 0.008, 8.867], [-7.028, 0.008, 8.867], [-4.217, 0.008, 8.867], [-1.406, 0.008, 8.867], [-12.651, 0.008, 8.867], [-11.248, 4.504, 10.164], [-8.438, 4.495, 10.164], [-5.624, 4.489, 10.163], [-2.811, 4.49, 10.16], [0.004, 4.501, 10.162], [-9.847, 5.644, 10.697], [-7.026, 5.636, 10.696], [-4.222, 5.63, 10.697], [-1.404, 5.64, 10.689], [-12.65, 5.651, 10.699], [-11.244, 2.574, 10.684], [-8.432, 2.566, 10.685], [-5.621, 2.557, 10.687], [-2.811, 2.56, 10.677], [-14.056, 2.573, 10.68], [-11.246, 0.657, 11.214], [-8.431, 0.641, 11.21], [-5.62, 0.638, 11.222], [-2.814, 0.636, 11.2], [-0.002, 0.654, 11.213], [-9.868, 5.136, 12.515], [-7.039, 5.122, 12.512], [-4.224, 5.095, 12.515], [-1.41, 5.136, 12.5], [-12.656, 5.152, 12.52], [-11.273, 0.15, 13.107], [-8.463, 0.129, 13.06], [-5.642, 0.087, 13.105], [-2.833, 0.125, 13.05], [-0.023, 0.122, 13.081], [-9.821, 3.199, 12.999], [-7.009, 3.196, 13.007], [-4.186, 3.144, 13.007], [-1.389, 3.216, 12.989], [-12.652, 3.214, 12.991], [-9.836, 1.268, 13.547], [-7.043, 1.258, 13.524], [-4.226, 1.201, 13.614], [-1.427, 1.28, 13.497], [-12.697, 1.296, 13.567], [-9.668, 6.587, 15.384], [-8.51, 4.058, 15.274], [-7.343, 7.687, 15.47], [-12.046, 5.628, 15.448], [-10.954, 9.414, 15.356], [-15.537, 7.175, 15.451], [-14.37, 4.623, 15.264], [-13.172, 8.176, 15.435], [-17.902, 6.142, 15.382], [-16.75, 3.638, 15.325], [-20.27, 5.173, 15.389], [-19.147, 8.868, 15.437], [-9.137, 8.49, 17.232], [-7.952, 5.889, 17.264], [-6.796, 3.359, 17.274], [-11.451, 7.446, 17.277], [-10.301, 4.907, 17.261], [-14.984, 8.998, 17.238], [-13.806, 6.4, 17.27], [-12.638, 3.846, 17.27], [-17.331, 7.985, 17.239], [-16.145, 5.381, 17.238], [-19.664, 6.93, 17.284], [-18.508, 4.427, 17.257], [-9.718, 6.678, 19.146], [-8.546, 4.12, 19.146], [-7.375, 7.701, 19.146], [-12.06, 5.655, 19.146], [-10.889, 9.236, 19.146], [-15.575, 7.19, 19.146], [-14.403, 4.631, 19.146], [-13.232, 8.213, 19.146], [-17.918, 6.166, 19.146], [-16.746, 3.608, 19.146], [-20.26, 5.143, 19.146], [-19.089, 8.724, 19.146], [-9.132, 8.468, 21.04], [-7.961, 5.91, 21.04], [-6.789, 3.352, 21.04], [-11.475, 7.445, 21.04], [-10.304, 4.887, 21.04], [-14.989, 8.98, 21.04], [-13.818, 6.422, 21.04], [-12.646, 3.864, 21.04], [-17.332, 7.957, 21.04], [-16.16, 5.399, 21.04], [-19.675, 6.934, 21.04], [-18.503, 4.376, 21.04]]}, "run_times": ["search of a film's placings with PET-MAD (128 atoms): 80 s on 16 vCPUs (AMD EPYC).", "r²SCAN+rVV10 relaxation of a slab, 5 runs (48 to 128 atoms): 26 to 513 s each on 16 vCPUs (AMD EPYC, Intel Xeon)."]}